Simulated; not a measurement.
{"title": "HF breaking the Si–Si dimer bond of (*Si)₂(*SiF)SiF, on Si(100)-(2×1), with one F on each dimer atom (strained by -2%)", "sort": "cleavage of a dimer bond", "process": "chemical etching, by neutral molecules or atoms in a vacuum, with no ions, light or solvent", "equation": "(*Si)₂(*SiF)SiF + HF(g) → (*Si)₂SiF₂ + *SiHF", "notation": "A star marks an atom that is bound to the rest of the solid, a dot a dangling bond, and (g) one molecule or atom in the gas.", "surface": "Si(100)-(2×1), with one F on each dimer atom. The slab was compressed by 2% along both directions of its plane, and its held atoms kept their heights.", "molecules": ["HF, hydrogen fluoride"], "series": [{"series": "A molecule breaks one of a surface atom's bonds (the proton's relay: none; the surface: Si(100)-(2×1), with one F on each dimer atom; the site: 1; the bond: to *SiF (a dimer bond); the atom's end groups: F; the atom's bonds to the solid: 3; the strain, in %: -2)", "what_changes": "the etchant", "here": "HF"}, {"series": "A molecule breaks one of a surface atom's bonds (the etchant: HF; the proton's relay: none; the surface: Si(100)-(2×1), with one F on each dimer atom; the site: 1; the atom's end groups: F; the atom's bonds to the solid: 3; the strain, in %: -2; the kind of bond: one to the solid)", "what_changes": "the bond", "here": "to *SiF (a dimer bond)"}, {"series": "A molecule breaks one of a surface atom's bonds (the etchant: HF; the proton's relay: none; the surface: Si(100)-(2×1), with one F on each dimer atom; the site: 1; the bond: to *SiF (a dimer bond); the atom's end groups: F; the atom's bonds to the solid: 3)", "what_changes": "the strain, in %", "here": "-2"}, {"series": "A molecule breaks one of a surface atom's bonds (the etchant: HX; the proton's relay: none; the surface: Si(100)-(2×1), with one X on each dimer atom; the site: 1; the bond: to *SiX (a dimer bond); the atom's end groups: X; the atom's bonds to the solid: 3; the strain, in %: -2)", "what_changes": "the halogen X", "here": "F"}], "method": {"slab": "The slab was cut from the bulk crystal, with 7 atomic layers and an H-capped back. The lowest 2 layers and their H are held. For this record DFT relaxed all but the 32 held atoms of the slab's 80 (Si₅₆H₁₆F₈), in a periodic cell of 10.65 by 10.65 Å at 90° (1.14 nm²) that is 25 Å high. The cell's sides and the held atoms' places were set beforehand, with our DFT code, another plane-wave PAW code.", "dft": "Plane-wave PAW DFT in VASP 6.6.1, with a cutoff of 500 eV, a 2×2 mesh of k-points shifted from Γ by 0.5 and 0.5 of a step, Gaussian smearing of 0.01 eV and a dipole correction. Each gas is one molecule in a box, at the same cutoff. The PAW datasets are VASP's F_GW_new, H_GW and Si, whose projectors are applied in real space on slabs. Structures were converged on r²SCAN+rVV10's own forces, to 0.03 eV/Å unless a doubt says otherwise, by our optimiser, in which a learned potential only chooses the next point. Each energy is then a single point from a fresh start, with its total moment held at a whole number. Where a closed shell on a slab had orbitals that polarise easily, or a narrow gap, a start with opposed moments was tried too, and a triplet if that won, if the gap was narrow or, in r²SCAN+rVV10, if one atom had filled and empty levels close together. A molecule with a small gap was tried at other total moments. Other methods began from r²SCAN+rVV10's moments, and on a slab kept an open shell's total. The lowest state is given, and that search can miss a lower one. The values in HSE06-D3(BJ), rev-vdW-DF2 and RPBE are such single points on r²SCAN+rVV10's structures, and not those methods' own minima or saddles. RPBE has no dispersion term, so can put a state that dispersion binds, as it does a large adsorbed molecule, far too high. Short launches in RPBE start each run, seed its spins, and print the charges of r²SCAN+rVV10's orbitals, which they then hold still. Their energies and forces, of which VASP can warn, aren't used. HSE06's exact exchange is on VASP's coarser grid (PRECFOCK = Fast), which by an estimate puts about 1% of such cases off by 0.02 to 0.05 eV, or over 10% of a small value.", "search": "Paths were searched with the potential PET-MAD (PET-MAD-S 1.6, learned from r²SCAN without spin), with D3(BJ) added. From 1 choice of reacting atoms it relaxed 105 poses with the bonds half made, tried to climb from 12 of them to saddles, and drove the bonds from 10 other starts, and found 11 paths, repeats included. 2 of the lowest paths were then tried in DFT. The record gives one that runs downhill from the gas if there is one, and otherwise the lowest, preferring those without side reactions. Each saddle has a negative curvature in DFT, and was followed down on both sides. A lower path, or another reaction altogether, may exist. Any barrier between the gas and the path's start wasn't searched for in DFT. Beside those counts, a second search from 24 new starts, with another learned potential, offered DFT one further path. The path that is given came from it. The lowest product was also sought by a second search, from new starts.", "clusters": "A value “on a cluster” is the slab's in HSE06-D3(BJ), plus the named method's less HSE06-D3(BJ)'s on H13F3Si9, which is cut from each structure around the reacting atoms, with H on its 12 cut bonds. A gas is its own cluster. Those runs are PySCF's, all-electron and scalar-relativistic (X2C), with density fitting and no counterpoise correction. The functionals are in x2c-TZVPPall with added diffuse functions, and the VV10 and rVV10 terms are evaluated on densities that were converged without them. Whatever the cluster leaves out, such as most of a molecule's binding by dispersion, stays the hybrid's. As a test of the cut, the change from r²SCAN+rVV10 to HSE06-D3(BJ) in the barrier differs by 0.03 eV between cluster and slab, or 2% of that value. In six steps of deposition, ωB97M-V's values on a cluster lay a mean 0.07 eV (6%) from its values on the whole slab in our DFT code, mostly binding more, and 0.19 eV (25%) for one adsorption.", "zero_point_terms": "They are harmonic, from the vibrations of 10 atoms at and around the reacting bonds, with all the others held. DFT's are from central differences of 0.03 Å, which soften the turning of an X–H, so that a free H₂'s or HF's reads up to about 200i cm⁻¹. "}, "known_errors": ["Where 17 saddles from the same search were set against experiments, mostly for small molecules on silicon and metals, r²SCAN+rVV10's energy from the gas was off by 0.38 eV on average (70% of their mean size), and too low in 16. Against seven measured activation energies of eliminations from silanes, halodisilanes and germanes in the gas, r²SCAN+rVV10 with zero-point terms was off by 0.18 eV on average (8%), and missed our mark on the changes between like reactions (0.28 eV off, or about 100% of their mean size). On those molecules ωB97M-V (7%) and CCSD(T) (5%) met our marks. The highest step of one atom's removal didn't predict the measured activation energies of eight whole etches of Si and SiO₂, and missed our mark. Three of those, all by halogens or their atoms, had a stage for which no path to a stable product was found, and the other five were off by 0.8 eV on average (about 80%). These checks, and any counts of repeated searches, are from calculations in our DFT code, another code. The quickest 26 of 28 steps that were searched afresh in both codes had the same sort of outcome, though in one a search found only a part of the path. Their r²SCAN+rVV10 barriers and other energies differed by a mean 0.018 eV (under 2%), and by at most 0.05 eV but for two reaction energies (0.13 and 0.28 eV), whose searches probably found different products. The other 2 weren't compared.", "In a random 44 steps with a whole barrier, a harder search from another seed moved that by a mean 0.04 eV (3%), and lowered no highest saddle by over 0.05 eV, but in two it found only a barrier 0.3 or 0.5 eV (5 or 48%) higher. Of eight with a partial or stray path, it lowered one by 1.05 eV (75% of those barriers' mean). Of 11 with no barrier, it gave a saddle in one. ", "Energies are electronic ones, extrapolated to no smearing, with no zero-point, thermal or entropy terms and no spin–orbit coupling. They hold for this slab and coverage, and the slab's size wasn't varied for this case."], "reacting_bonds": {"mechanism_searched": "The reacting Si atom gains F, and the Si atom from which it parts gains H.", "site_and_mechanism": "directly", "bonds_to_form": ["Si49–F81", "Si52–H82"], "bonds_to_break": ["F81–H82", "Si49–Si52"]}, "outcome": "One saddle was found on the path.", "values": [{"quantity": "barrier", "definition": "The energy of the saddle less that of the adsorbed complex. The path itself starts 0.08 eV above the latter, and no barrier between those two was calculated.", "eV": {"r²SCAN+rVV10": 1.56, "HSE06-D3(BJ)": 1.61, "rev-vdW-DF2": 1.45, "RPBE": 1.49, "ωB97M-V on a cluster": 1.63}, "agreement": "The slab's 3 methods with dispersion span 0.16 eV, or 10% of r²SCAN+rVV10's value.", "zero_point_term_to_add_eV": {"r²SCAN+rVV10": -0.07}}, {"quantity": "saddle's energy from the gas", "definition": "The energy of the saddle less that of the reactants apart. It's negative where the saddle lies below the gas's level.", "eV": {"r²SCAN+rVV10": 1.13, "HSE06-D3(BJ)": 1.3, "rev-vdW-DF2": 1.11, "RPBE": 1.53, "ωB97M-V on a cluster": 1.3}, "agreement": "The slab's 3 methods with dispersion agree on the sign, and span 0.19 eV, or 17% of r²SCAN+rVV10's value. RPBE, without dispersion, has the same sign as r²SCAN+rVV10.", "zero_point_term_to_add_eV": {"r²SCAN+rVV10": -0.01}}, {"quantity": "reverse barrier", "definition": "The energy of the saddle less that of the path's end.", "eV": {"r²SCAN+rVV10": 2.73, "HSE06-D3(BJ)": 2.61, "rev-vdW-DF2": 2.46, "RPBE": 2.3, "ωB97M-V on a cluster": 2.84}, "agreement": "The slab's 3 methods with dispersion span 0.27 eV, or 10% of r²SCAN+rVV10's value.", "zero_point_term_to_add_eV": {"r²SCAN+rVV10": -0.06}}, {"quantity": "largest rise", "definition": "Each method's own largest rise from one state to a later one, between the reactants and the products, among the states that it calculated. In r²SCAN+rVV10 it's from the adsorbed complex to the saddle.", "eV": {"r²SCAN+rVV10": 1.56, "HSE06-D3(BJ)": 1.61, "rev-vdW-DF2": 1.45, "RPBE": 1.53, "ωB97M-V on a cluster": 1.63}, "agreement": "The slab's 3 methods with dispersion span 0.16 eV, or 10% of r²SCAN+rVV10's value.", "zero_point_term_to_add_eV": {"r²SCAN+rVV10": -0.07}}, {"quantity": "adsorption energy", "definition": "The energy of the adsorbed complex less that of the reactants apart. It's negative where the gas binds, before it reacts. Only places near the reacting sites were searched.", "eV": {"r²SCAN+rVV10": -0.42, "HSE06-D3(BJ)": -0.31, "rev-vdW-DF2": -0.34, "RPBE": 0.03, "ωB97M-V on a cluster": -0.33}, "agreement": "The slab's 3 methods with dispersion agree on the sign, and span 0.11 eV, or 26% of r²SCAN+rVV10's value.", "zero_point_term_to_add_eV": {"r²SCAN+rVV10": 0.06}}, {"quantity": "reaction energy", "definition": "The energy of the path's end less that of the reactants apart. It's negative where the step releases energy. The product is the minimum in which this path ends, and may not be the lowest.", "eV": {"r²SCAN+rVV10": -1.59, "HSE06-D3(BJ)": -1.3, "rev-vdW-DF2": -1.35, "RPBE": -0.78, "ωB97M-V on a cluster": -1.54}, "agreement": "The slab's 3 methods with dispersion agree on the sign, and span 0.29 eV, or 18% of r²SCAN+rVV10's value. RPBE, without dispersion, has the same sign as r²SCAN+rVV10.", "zero_point_term_to_add_eV": {"r²SCAN+rVV10": 0.05}}], "rate_constants": {"about": "log₁₀ of rates in s⁻¹ over one saddle at one site, by harmonic transition-state theory. Each takes its method's energies, and r²SCAN+rVV10's quantum vibrations of the atoms that the zero-point terms cover, with those under 50 cm⁻¹ raised to that. The spread is that of the methods with dispersion. It isn't the whole error, since tunnelling, other paths, anharmonic motion and the other atoms' entropy are left out. None is given where a barrier is too low for the theory, or from a molecule that the method binds by under 3kT. They haven't been checked against measurements, and aren't rates of growth or etching.", "tables": [{"of": "From the gas over the saddle. It's for a free site and an ideal gas at 1 Torr, and holds while adsorbed molecules mostly desorb again. None is given where they would mostly fill the site.", "rates": [{"celsius": 25, "log10_per_second": {"r²SCAN+rVV10": -15.9, "HSE06-D3(BJ)": -18.8, "rev-vdW-DF2": -15.5, "RPBE": -22.6, "ωB97M-V on a cluster": -18.7}, "spread_in_decades": 3.3}, {"celsius": 250, "log10_per_second": {"r²SCAN+rVV10": -7.9, "HSE06-D3(BJ)": -9.5, "rev-vdW-DF2": -7.6, "RPBE": -11.7, "ωB97M-V on a cluster": -9.4}, "spread_in_decades": 1.9}, {"celsius": 600, "log10_per_second": {"r²SCAN+rVV10": -3.5, "HSE06-D3(BJ)": -4.5, "rev-vdW-DF2": -3.3, "RPBE": -5.8, "ωB97M-V on a cluster": -4.4}, "spread_in_decades": 1.2}]}, {"of": "From the adsorbed complex over the saddle. The molecule can desorb instead, so this doesn't rank gases by how readily they react.", "rates": [{"celsius": 25, "log10_per_second": {"r²SCAN+rVV10": -12.8, "HSE06-D3(BJ)": -13.7, "rev-vdW-DF2": -11.0, "RPBE": null, "ωB97M-V on a cluster": -13.9}, "spread_in_decades": 2.9}, {"celsius": 250, "log10_per_second": {"r²SCAN+rVV10": -2.0, "HSE06-D3(BJ)": -2.5, "rev-vdW-DF2": -1.0, "RPBE": null, "ωB97M-V on a cluster": -2.7}, "spread_in_decades": 1.7}, {"celsius": 600, "log10_per_second": {"r²SCAN+rVV10": 3.7, "HSE06-D3(BJ)": 3.4, "rev-vdW-DF2": 4.3, "RPBE": null, "ωB97M-V on a cluster": 3.3}, "spread_in_decades": 1.0}]}, {"of": "Backwards from the path's end over the saddle.", "rates": [{"celsius": 25, "log10_per_second": {"r²SCAN+rVV10": -32.4, "HSE06-D3(BJ)": -30.4, "rev-vdW-DF2": -27.9, "RPBE": -25.2, "ωB97M-V on a cluster": -34.3}, "spread_in_decades": 6.4}, {"celsius": 250, "log10_per_second": {"r²SCAN+rVV10": -12.8, "HSE06-D3(BJ)": -11.7, "rev-vdW-DF2": -10.3, "RPBE": -8.7, "ωB97M-V on a cluster": -13.9}, "spread_in_decades": 3.6}, {"celsius": 600, "log10_per_second": {"r²SCAN+rVV10": -2.4, "HSE06-D3(BJ)": -1.7, "rev-vdW-DF2": -0.8, "RPBE": 0.1, "ωB97M-V on a cluster": -3.0}, "spread_in_decades": 2.2}]}]}, "notes": ["A separate search over sites and conformers found no product of this equation alone that lies more than 0.05 eV below this path's."], "states": {"about": "All of these are r²SCAN+rVV10's, unless a key names another method. An atom's number is its place in the cell, and a bonded neighbour is any atom within about 1.3 times the sum of the covalent radii, which at a saddle can be a mere contact. Energies count from the surface before the step, with any arriving gas far away. An imaginary wavenumber is from DFT's curvature along a direction that the optimiser's model gave, so its size is roughly a lower limit. Stiff vibrations are the harmonic ones above 1300 cm⁻¹, of the atoms around the reacting bonds alone. A slab's gap and edges are those of the whole thin slab at its k-points, surface states and underside included, so they aren't the material's own. Those points omit Γ, so they can overstate even the slab's gap, and serve only to compare states. Where a molecule has no bound empty level, its LUMO is a state of its box. The dipole is the whole cell's, and is positive where its positive end is on top. Bader's charges are left out where their basins were doubtful, and on a slab with covalent bonds between like atoms, where their signs can mislead. Hirshfeld's are on another scale, and are usually several times smaller. ", "in_order": [{"state": "the surface before the step", "is": "a minimum", "lengths_Å": {"Si49–Si52": 2.41}, "bonded_neighbours_Å": {"Si49": "F73 1.60, Si41 2.33, Si48 2.33, Si52 2.41", "Si52": "F76 1.60, Si44 2.33, Si43 2.33, Si49 2.41"}, "hirshfeld_charges_e": {"Si49": 0.19, "Si52": 0.19}, "gap_eV": {"r²SCAN+rVV10": 1.41, "HSE06-D3(BJ)": 1.87}, "band_edges_from_the_vacuum_eV": {"r²SCAN+rVV10": {"highest_filled": -6.6, "lowest_empty": -5.2}, "HSE06-D3(BJ)": {"highest_filled": -6.96, "lowest_empty": -5.09}}, "dipole_e_Å": -1.0}, {"state": "the arriving gas", "is": "a molecule of HF", "lengths_Å": {"F81–H82": 0.92}, "stiff_vibrations_per_cm": [4055], "bonded_neighbours_Å": {"F81": "H82 0.92", "H82": "F81 0.92"}, "hirshfeld_charges_e": {"F81": -0.22, "H82": 0.22}, "homo_lumo_gap_eV": {"r²SCAN+rVV10": 9.72, "HSE06-D3(BJ)": 10.73}}, {"state": "the adsorbed complex", "is": "a minimum off the path, the lowest that was found with the gas whole, which may lie at another site", "energy_eV": -0.42, "lengths_Å": {"F81–H82": 0.93, "H82–F73": 1.85, "F81–Si46": 3.01}, "stiff_vibrations_per_cm": [3807], "bonded_neighbours_Å": {"Si46": "Si51 2.33, Si54 2.33, Si35 2.35, Si34 2.35", "F73": "Si49 1.63", "F81": "H82 0.93", "H82": "F81 0.93"}, "hirshfeld_charges_e": {"Si46": -0.01, "F73": -0.16, "F81": -0.16, "H82": 0.18}, "gap_eV": {"r²SCAN+rVV10": 1.41, "HSE06-D3(BJ)": 1.87}, "dipole_e_Å": -0.86}, {"state": "the path's start", "is": "a minimum", "energy_eV": -0.35, "lengths_Å": {"Si49–F81": 3.14, "Si52–H82": 2.85, "F81–H82": 0.93, "Si49–Si52": 2.41}}, {"state": "the saddle", "is": "a saddle", "energy_eV": 1.13, "lengths_Å": {"Si49–F81": 1.95, "Si52–H82": 2.09, "F81–H82": 1.01, "Si49–Si52": 2.94}, "angles_deg": {"H82–F81–Si49": 84, "Si52–Si49–F81": 74, "F81–H82–Si52": 156, "Si49–Si52–H82": 46}, "imaginary_wavenumber_per_cm": 399, "stiff_vibrations_per_cm": [2485], "bonded_neighbours_Å": {"Si49": "F73 1.63, F81 1.95, Si41 2.32, Si48 2.32", "Si52": "F76 1.63, Si44 2.34, Si43 2.34", "F81": "H82 1.01, Si49 1.95", "H82": "F81 1.01"}, "hirshfeld_charges_e": {"Si49": 0.25, "Si52": 0.14, "F81": -0.05, "H82": 0.12}, "gap_eV": {"r²SCAN+rVV10": 1.38, "HSE06-D3(BJ)": 1.84}, "dipole_e_Å": -0.83}, {"state": "the path's end", "is": "a minimum", "energy_eV": -1.59, "lengths_Å": {"Si49–F81": 1.59, "Si52–H82": 1.47, "F81–H82": 2.3, "Si49–Si52": 4.06}, "stiff_vibrations_per_cm": [2278], "bonded_neighbours_Å": {"Si49": "F81 1.59, F73 1.60, Si41 2.32, Si48 2.32", "Si52": "H82 1.47, F76 1.62, Si43 2.33, Si44 2.34", "F81": "Si49 1.59", "H82": "Si52 1.47"}, "hirshfeld_charges_e": {"Si49": 0.34, "Si52": 0.26, "F81": -0.16, "H82": -0.06}, "gap_eV": {"r²SCAN+rVV10": 1.38, "HSE06-D3(BJ)": 1.84}, "dipole_e_Å": -0.91}]}, "structures": {"about": "Positions in Å of the reacting groups and the atoms that hold them, with the vacuum along +z. The minima and saddles are r²SCAN+rVV10's. The slab is periodic in its plane, so two bonded atoms may be printed a cell apart.", "the path's start": "Si41 4.05 6.62 13.83; Si43 3.94 1.37 13.79; Si44 6.61 4.05 13.81; Si48 1.38 3.95 13.77; Si49 3.12 4.84 15.03; Si52 4.83 3.15 15.01; F73 2.61 5.21 16.51; F76 5.25 2.72 16.52; F81 5.36 5.30 17.18; H82 5.51 4.42 17.47", "the saddle": "Si41 4.09 6.63 13.77; Si43 3.95 1.40 13.80; Si44 6.60 4.04 13.81; Si48 1.36 3.90 13.77; Si49 2.78 5.21 15.05; Si52 4.85 3.14 15.07; F73 1.71 6.28 15.67; F76 5.45 2.54 16.46; F81 3.15 4.84 16.93; H82 3.82 4.18 16.55", "the path's end": "Si41 4.06 6.66 13.77; Si43 3.95 1.37 13.80; Si44 6.62 4.04 13.80; Si48 1.33 3.93 13.77; Si49 2.57 5.42 15.05; Si52 5.44 2.55 15.15; F73 1.54 6.45 15.70; F76 6.54 1.45 15.59; F81 3.28 4.72 16.30; H82 4.90 3.09 16.41"}, "run_times": ["search for the step's paths with the learned potential PET-MAD and D3(BJ) (82 atoms): 2,174 s on 16 vCPUs (AMD EPYC).", "starts for a second search with the learned potential PET-MAD and D3(BJ) (82 atoms): 291 s on 8 vCPUs (AMD EPYC).", "searches for saddles and their ends with a learned potential, and not DFT (82 atoms): 69 s on one shared H100.", "single points on a second search's paths with the learned potential PET-MAD and D3(BJ) (82 atoms): 42 s on 4 vCPUs (AMD EPYC).", "search for the lowest product with the learned potential PET-MAD and D3(BJ) (82 atoms): 193 s on 16 vCPUs (AMD EPYC).", "first guesses at the step's saddles with the learned potential PET-MAD and D3(BJ) (82 atoms): 353 s on 16 vCPUs (AMD EPYC).", "relaxations with a learned potential, and not DFT (82 atoms): 24 s on one shared H100.", "checks of the proposed structures with the learned potential PET-MAD and D3(BJ) (82 atoms): 18 s on 8 vCPUs (AMD EPYC).", "single points of a molecule or a capped cluster in HSE06-D3(BJ), ωB97M-V, r²SCAN+rVV10, in a triple-zeta basis, in PySCF, 4 runs (23 to 25 atoms): 302 to 384 s each on 16 vCPUs (AMD EPYC, Intel Xeon).", "single points of a molecule or a capped cluster in HSE06-D3(BJ), ωB97M-V, r²SCAN+rVV10, in a triple-zeta basis, in PySCF (2 atoms): 10 s on 8 vCPUs (AMD EPYC)."]}